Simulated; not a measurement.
{"formula": "Rb3Ag2PdCl9", "space_group": "P-3m1", "property": "Bader charges", "method": {"name": "r²SCAN+rVV10, with Bader's analysis of the density", "program": "our DFT code", "known_error": "In our tests on over 100 crystals, our DFT code's and VASP's mean charges of an element differed by 0.01 e in the median, and by about 0.3 e at most, in perchlorates, where our DFT code's match a calculation with all the electrons."}, "notes": ["Sites are numbered by element in the order of the structure's list, and are given only where an element's atoms differ by 0.05 e or more.", "A Bader charge is not an oxidation state: in a salt it's usually smaller, and in an alloy it also counts how the atoms share the space.", "Our own script averages the atoms' charges, and gives any maximum of the density on a bond between two like atoms of a non-metal or metalloid to those atoms.", "Electrons between the atoms, as in an electride, count as an atom's unless the density has a maximum there.", "The remaining notes are on the crystal's structure and ground state.", "r²SCAN+rVV10 puts Cu's and Ag's filled d levels too high, so such a compound's gap is typically 1 to 2 eV too narrow, and can close."], "structure": {"cell": {"a": 7.112, "c": 8.658}, "sites": [["Rb", "1a", 0, 0, 0], ["Rb", "2d", "1/3", "2/3", 0.3205], ["Ag", "2d", "1/3", "2/3", 0.8268], ["Pd", "1b", 0, 0, 0.5], ["Cl", "3e", 0.5, 0, 0], ["Cl", "6i", 0.16, 0.84, 0.6581]], "relaxed_in": "r²SCAN+rVV10", "starting_structure": "a calculated one from the Alexandria database"}, "values": {"mean_charges_e": {"Rb": 0.88, "Ag": 0.77, "Pd": 0.89, "Cl": -0.57}, "charges_of_unlike_sites_e": {"Cl1": -0.63, "Cl2": -0.53}, "mean_basin_volumes_Å3": {"Rb": 27.5, "Ag": 16.1, "Pd": 13.8, "Cl": 27.9}}, "ground_state": {"method": "r²SCAN+rVV10", "program": "our DFT code", "energy_above_hull_meV_per_atom": 0, "magnetic_order": "none"}, "run_times": {"this_property": ["Our DFT code, r²SCAN+rVV10 single point with Bader charges (15 atoms, 288 k-points): 25 s on 16 vCPUs (Intel Xeon)."]}}